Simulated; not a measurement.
{"formula": "Pb(OH)2", "space_group": "Cm", "property": "band gap", "method": {"name": "HSE06, without phonons or spin–orbit coupling, but for the values that name the coupling", "program": "dft", "known_error": "In our tests on 56 compounds of Tl, Pb or Bi, HSE06 without spin–orbit coupling missed the measured gap by 0.5 eV on average, and was usually too wide."}, "notes": ["HSE06's band edges were sought on its k-mesh, at points where the ground state's bands lie at or near their edges, and where its own levels pointed to a narrower gap. So a place that symmetry doesn't fix is usually taken from those bands, and is only rough.", "The change that spin–orbit coupling makes to the gap is from HSE06 made self-consistent with it.", "In our tests on 16 gaps under 4 eV, HSE06 with the coupling was 0.2 eV narrower than measured on average, and it can be 1 eV narrower in an ionic crystal.", "Coordinates of k are in the reciprocal axes of the conventional cell."], "structure": {"cell": {"a": 7.104, "b": 11.303, "c": 3.82, "beta": 126.82}, "sites": [["Pb", "4b", 0, 0.155, 0], ["O", "2a", 0.1171, 0, 0.6946], ["O", "2a", 0.6184, 0, 0.4585], ["O", "4b", 0.4056, 0.2039, 0.4375], ["H", "2a", 0.2882, 0, 0.9092], ["H", "2a", 0.6432, 0, 0.2359], ["H", "4b", 0.486, 0.1287, 0.4628]], "relaxed_in": "r²SCAN", "starting_structure": "a calculated one from the Open Quantum Materials Database"}, "values": {"band_gap_eV": 3.36, "gap_type": "indirect", "valence_top_at": "near k = (1, 0.36, −0.5)", "conduction_bottom_at": "near k = (0.5, 0.01, −0.01)", "least_direct_gap_eV": 3.73, "least_direct_gap_at": "near k = (0.52, 0, −0.01)", "band_gap_with_spin_orbit_eV": 3.11, "least_direct_gap_with_spin_orbit_eV": 3.48}, "ground_state": {"method": "r²SCAN", "program": "dft", "energy_above_hull_meV_per_atom": 62, "band_gap_eV": 2.68, "band_gap_with_spin_orbit_eV": 2.44, "magnetic_order": "none"}, "run_times": {"this_property": ["HSE06 single point with band energies, 2 runs (10 atoms): 16 s (36 k-points, bands at 4 k-points) and 32 s (72 k-points, bands at 3 k-points) on 16 vCPUs (Intel Xeon).", "HSE06+SOC single point with band energies (10 atoms, 36 k-points, bands at 4 k-points): 26 s on 16 vCPUs (AMD EPYC).", "Together these used 20 vCPU-minutes."]}}